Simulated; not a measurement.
{"formula": "Pd8Bi2P", "space_group": "Immm", "property": "electric field gradients and quadrupole couplings", "method": {"name": "r²SCAN", "program": "dft", "known_error": "In our tests on 74 crystals, 83 quadrupole couplings of various elements lay typically 10% from the measured ones, and within 25% four times in five, though small ones can be far off."}, "notes": ["The gradients are for atoms at rest. Vzz is the tensor's principal value of largest size. A coupling is the size of eQVzz/h, for the isotope's tabulated quadrupole moment Q (Stone, IAEA, INDC(NDS)-0833, 2021, and for Bi arXiv:2503.19488). A site's number counts its element's sites in the structure's order. The gradients are calculated with harder PAW data than usual, which can change the gradients at elements other than Bi by about a tenth.", "Spin–orbit coupling is left out, which can move the gradients at and beside Bi. In our tests it moved some heavy elements' by next to nothing, and Bi's in Bi₂Se₃ by over half."], "caution": "Some of these results are doubtful; see the notes after them.", "values": {"sites": {"Pd1": {"Vzz_1e21_V_per_m2": null}, "Pd2": {"Vzz_1e21_V_per_m2": null}, "Pd3": {"Vzz_1e21_V_per_m2": null}, "Bi": {"Vzz_1e21_V_per_m2": -25.0, "asymmetry": 0.59, "Vzz_axis": "along a", "isotope": "209Bi", "quadrupole_coupling_size_MHz": 255, "highest_NQR_line_MHz": 41.2}, "P": {"Vzz_1e21_V_per_m2": 5.84, "asymmetry": 0.26}}}, "structure": {"cell": {"a": 4.589, "b": 5.853, "c": 13.841}, "sites": [["Pd", "4g", 0, 0.2308, 0], ["Pd", "4i", 0, 0, 0.1957], ["Pd", "8l", 0, 0.2466, 0.3768], ["Bi", "4j", 0.5, 0, 0.3215], ["P", "2b", 0, 0.5, 0.5]], "relaxed_in": "r²SCAN", "starting_structure": "a calculated one from the Alexandria database"}, "ground_state": {"method": "r²SCAN", "program": "dft", "energy_above_hull_meV_per_atom": 43, "magnetic_order": "none"}, "notes_on_the_results": {"notes": ["In 10²¹ V/m², Vzz comes out as +2.06 (asymmetry 0.88) at Pd1, +2.56 (asymmetry 0.78) at Pd2 and +3.15 (asymmetry 0.22) at Pd3. That isn't given as a value, since it's what is left of large parts that cancel, on which our codes have disagreed.", "By Löwdin's projections, Bi's p orbital along the axis of Vzz holds 1.14 electrons, and the two across it 1.05 each on average. These counts move charge from anions to cations, so they compare only between sites with like neighbours, and to about 0.03 electron. In our tests an imbalance of under 0.2 electron followed the gradient poorly.", "At P, a coarser mesh of k-points may change the gradient by up to a quarter, or by 0.04 × 10²¹ V/m² where it is small.", "Where the asymmetry is near 1, Vzz's sign and axis say little."]}, "run_times": {"this_property": ["r²SCAN single point with electric field gradients (11 atoms, 1,125 k-points, 800 eV cutoff): 52 s on 16 vCPUs (Intel Xeon).", "r²SCAN single point with electric field gradients (11 atoms, 480 k-points, 800 eV cutoff): 1.7 min on 4 vCPUs (Intel Xeon).", "r²SCAN single point (11 atoms, 480 k-points): 68 s on 4 vCPUs (Intel Xeon).", "Together these used 25 vCPU-minutes."]}}